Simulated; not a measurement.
{"material": "amorphous As₃₈Si₁₁Se₅₁", "family": "chalcogenide glasses", "design": {"Ge": 0, "As": 38, "Sb": 0, "Si": 11, "Ga": 0, "chalcogens": {"Se": 100}}, "nominal_atomic_percent": {"As": 38, "Si": 11, "Se": 51.0}, "method": "A learned potential (a NEP fitted to r²SCAN-D3) cooled 16 melts of about 400 atoms from 1400 K at 0.5 K/ps in LAMMPS. The melts were cooled under 0.1 GPa, which was then released. The densities and neighbours are the potential's, at 300 K, over the 16 that stayed amorphous. The mean coordination counts an atom's neighbours, which lie within 1.18 times the sum of the covalent radii. The neighbours are counted in the same way. The rest are means over small cells, which the potential quenched faster. r²SCAN-D3 in the DFT code relaxed the atoms without spin, in a cell whose volume the potential had set, and HSE06 was run on the result. A gap lies between a cell's highest filled and lowest empty levels at Γ. The gap without tail states leaves about four orbitals per hundred atoms out of each band. The formation energy is from the elements' crystals, with no correction. The quench is many orders of magnitude faster than any real melt's, and the glass has no hydrogen or pores, so a deposited film may be denser or lighter. This composition may crystallise or unmix when it is really melted. In tests r²SCAN-D3 lowered the potential's resting cells by 20 to 75 meV/atom, so the potential's structures are approximate.", "check_against_measurements": {"summary": "This method's density was compared with 44 bulk chalcogenide glasses. It was 5% low on average and 12% low at worst, and a change between any two was off by 4.4% (root mean square). Between like glasses of one series it did no better than keeping the volume of an atom constant. The error follows the composition, for a reason that is unchecked. Ge–As–Se glasses with at most 25% Ge and at least 60% Se were 6 to 10% too light and GeS₂ 12%, while selenides with 33 to 40% Ge were within 2%, glasses with Ga within about 3%, and tellurides 0 to 5% too light. The number density is the same quantity over the known mean mass, so it has the same errors. No deposited film was compared, and nor was any gap, formation energy or coordination number.", "properties": {"density": {"bar": "met", "least_change_taken_as_resolved": "13%"}, "number density": {"bar": "met", "least_change_taken_as_resolved": "13%"}}}, "density_g_per_cm3": {"mean": 3.872, "standard_error": 0.01}, "atoms_per_nm3": {"mean": 32.459, "standard_error": 0.087}, "mean_coordination": {"mean": 2.609, "standard_error": 0.002}, "formation_energy_ev_per_atom": {"mean": -0.119, "standard_error": 0.004}, "r2scan_gap_ev": {"mean": 0.798, "standard_error": 0.128}, "r2scan_gap_without_tail_states_ev": {"mean": 1.737, "standard_error": 0.051}, "hse06_gap_ev": {"mean": 1.16, "standard_error": 0.137}, "hse06_gap_without_tail_states_ev": {"mean": 2.217, "standard_error": 0.059}, "each_glass_density_g_per_cm3": [3.888, 3.92, 3.861, 3.867, 3.898, 3.883, 3.884, 3.865, 3.897, 3.86, 3.826, 3.873, 3.936, 3.763, 3.826, 3.903], "neighbours": {"As": {"As": {"number": 1.434, "distance_angstrom": 2.514}, "Si": {"number": 0.028, "distance_angstrom": 2.395}, "Se": {"number": 1.553, "distance_angstrom": 2.432}}, "Si": {"As": {"number": 0.097, "distance_angstrom": 2.395}, "Se": {"number": 3.903, "distance_angstrom": 2.294}}, "Se": {"As": {"number": 1.157, "distance_angstrom": 2.432}, "Si": {"number": 0.842, "distance_angstrom": 2.294}, "Se": {"number": 0.007, "distance_angstrom": 2.377}}}, "small_cells": {"asked": 6, "relaxed": 6, "with_hse06": 6, "whose_relaxation_ended_early": 0, "with_crystalline_order": 0}, "run_times": ["a learned potential's quench at 0.5 K/ps in LAMMPS, 4 melts to a run, 4 runs (400 atoms): 4,892 to 5,128 s each on 4 vCPUs (AMD EPYC, Intel Xeon).", "a learned potential's quench of 6 small cells in LAMMPS (79 atoms): 142 s on 4 vCPUs (AMD EPYC).", "r²SCAN-D3 relaxation, 6 runs (78 to 80 atoms): 109 to 578 s each on 16 vCPUs (AMD EPYC, Intel Xeon).", "r²SCAN-D3 single point, 6 runs (78 to 80 atoms): 7 to 24 s each on 16 vCPUs (AMD EPYC, Intel Xeon).", "HSE06 single point, 6 runs (78 to 80 atoms): 28 to 75 s each on 16 vCPUs (AMD EPYC)."]}